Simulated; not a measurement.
{"formula": "Sn5AsTe4", "space_group": "I4/mmm", "property": "Bader charges", "method": {"name": "r²SCAN+rVV10, with Bader's analysis of the density", "program": "our DFT code", "known_error": "In our tests on over 100 crystals, our DFT code's and VASP's mean charges of an element differed by 0.01 e in the median, and by about 0.3 e at most, in perchlorates, where our DFT code's match a calculation with all the electrons."}, "notes": ["A Bader charge is not an oxidation state: in a salt it's usually smaller, and in an alloy it also counts how the atoms share the space.", "Our own script averages the atoms' charges, and gives any maximum of the density on a bond between two like atoms of a non-metal or metalloid to those atoms.", "Electrons between the atoms, as in an electride, count as an atom's unless the density has a maximum there.", "The values leave out spin–orbit coupling."], "structure": {"cell": {"a": 4.38, "c": 31.204}, "sites": [["Sn", "2a", 0, 0, 0], ["Sn", "4e", 0, 0, 0.2017], ["Sn", "4e", 0, 0, 0.4098], ["As", "2b", 0, 0, 0.5], ["Te", "4e", 0, 0, 0.1], ["Te", "4e", 0, 0, 0.3015]], "relaxed_in": "r²SCAN+rVV10", "starting_structure": "a calculated one from the Alexandria database"}, "values": {"mean_charges_e": {"Sn": 0.68, "As": -0.81, "Te": -0.65}, "mean_basin_volumes_Å3": {"Sn": 25.0, "As": 29.9, "Te": 36.1}}, "ground_state": {"method": "r²SCAN+rVV10", "program": "our DFT code", "energy_above_hull_meV_per_atom": 45, "magnetic_order": "none"}, "run_times": {"this_property": ["Our DFT code, r²SCAN+rVV10 single point with Bader charges (10 atoms, 288 k-points): 30 s on 4 vCPUs (AMD EPYC)."]}}